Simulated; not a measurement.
{"formula": "CuTa2O6", "space_group": "P4_2/mnm", "property": "thermal expansion", "method": {"name": "harmonic phonons by finite displacements in r²SCAN", "program": "Our DFT code for the forces and phonopy 4.13 for the interpolation, with our own scripts for the force constants and sums", "known_error": "In our tests of r²SCAN, 11 of 136 crystals with a measured structure had an imaginary mode, and in 7 crystals whose lowest mode was at 20i to 73i cm⁻¹, VASP's lay within 9 cm⁻¹ of it."}, "notes": ["Its magnetic state has less symmetry than its space group, as has any distortion that comes with it, which can split modes, and where it makes two kinds of one named point, the softer is listed.", "The values leave out spin–orbit coupling.", "The remaining notes are on the crystal's structure and ground state.", "A real form can lie above another if it is made at high pressure or temperature. DFT can also misrank two forms, as r²SCAN puts rutile above anatase, and hcp Co above bcc.", "r²SCAN can choose the wrong magnetic order, or give one to a crystal that really has none."], "caution": "The crystal's structure or ground state is in some doubt; see the notes after the results.", "values": {"mean_linear_expansion_at_300_K_1e-6_per_K": null}, "structure": {"cell": {"a": 4.696, "c": 9.267}, "sites": [["Cu", "2a", 0, 0, 0], ["Ta", "4e", 0, 0, 0.3316], ["O", "4f", 0.3054, 0.3054, 0], ["O", "8j", 0.2952, 0.2952, 0.3212]], "relaxed_in": "r²SCAN", "starting_structure": "a calculated one from the Materials Project"}, "ground_state": {"method": "r²SCAN", "program": "our DFT code", "energy_above_hull_meV_per_atom": 43, "magnetic_order": "antiferromagnetic"}, "notes_on_the_results": {"notes": ["No expansion was calculated, since the quasi-harmonic approximation needs every phonon to be real.", "There are imaginary modes at 8 of the 8 wavevectors that were calculated. The lowest calculated mode is 256i cm⁻¹ at A. It has 99% of its kinetic energy on O. O moves furthest. So the crystal, as calculated, would distort at 0 K.", "The remaining notes are on the crystal's structure and ground state.", "Another structure of this formula, one from OQMD in space group Pmmm, lies 41 meV per atom below the crystal.", "Without a U, the gap in r²SCAN of a compound with moments on an open d shell can be several times too narrow."]}, "run_times": {"this_property": ["Our DFT code, r²SCAN single point, 132 runs (spin-polarised): from 67 s (36 atoms, 192 k-points) to 17 min (72 atoms, 96 k-points) on 16 vCPUs, summing to 6.9 h.", "Our DFT code, PBEsol+U single point, 2 runs (36 atoms, 24 k-points, spin-polarised): 29 to 36 s each on 4 vCPUs (AMD EPYC).", "Our DFT code, PBEsol+U single point (36 atoms, 90 k-points, spin-polarised): 22 s on 16 vCPUs (AMD EPYC).", "Our DFT code, PBEsol+U search for the lowest filling of the orbitals (36 atoms, 12 k-points, spin-polarised, light settings): 3.6 min on 4 vCPUs (AMD EPYC).", "Our DFT code, PBEsol+U relaxation (36 atoms, 24 k-points, spin-polarised, 5 steps): 22 s on 16 vCPUs (AMD EPYC).", "Our DFT code, PBEsol+U single point with band energies, 2 runs (36 atoms, 90 k-points, spin-polarised): 39 s (bands at 14 k-points) and 45 s (bands at 53 k-points) on 16 vCPUs (AMD EPYC).", "Our DFT code, PBEsol+U DFPT permittivity and Born charges with their ground state (36 atoms, 60 k-points, 240-point k-mesh for the field's response in a reduced basis, spin-polarised): 9.5 min on 32 vCPUs (AMD EPYC).", "phonopy, phonon spectrum and thermal properties from given force constants (18 atoms): 8 s on 4 vCPUs (Intel Xeon).", "phonopy, phonon density of states from given force constants (18 atoms): 3 s on 4 vCPUs (AMD EPYC).", "Together these used 116 vCPU-hours."]}}